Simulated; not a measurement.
{"formula": "MgZn7Se8", "space_group": "F-43m", "property": "a dopant's or impurity's charge states, levels and formation energy", "of": {"defect": "Ru on Zn's site", "site": ["Zn", "4b", 0.5, 0.5, 0.5]}, "series": ["Guests on Zn's site in MgZn7Se8 (F-43m)", "Ru on Zn's site in different crystals"], "results": {"r²SCAN": {"method": {"name": "r²SCAN supercell at one k-point, searched from several starting structures in PBEsol, corrected for its size, and set against HSE06's band edges, with the energies of the states that are stable or nearly so from a larger supercell of 128 atoms", "program": "VASP 6.6.1 for the supercells and the alignment of the band edges, and our DFT code for the host's permittivities, gap in HSE06 and competing phases, with our own scripts for the search, the relaxations and the size correction", "known_error": "As it's run here, against 33 measured levels of 4d and 5d metals on a site (21 in Si or Ge), this method was 0.18 eV off on average, or 14% of the gap (35% at worst), and mostly too high, where guessing mid-gap is 26% off. Any that it didn't find in the gap (5) count as at its edge. That passed our mark. The tests of the method as it's run here weren't blind: the calculation, and our rules for which values count, were refined after results on those cases had been seen, though nothing was fitted to them. Formation energies were checked only for 8 interstitial 3d metals in Si, and were 0.43 eV (16%) from measured ones on average, and mostly too low.", "formation_energies": "They are VASP's, all lowered by 0.01 eV, which is our DFT code's difference from it on single points at a charge of 0, each with its own elements. That is because VASP's PAW files here are lighter."}, "values": {"host_band_gap_in_HSE06_eV": 2.5, "stable_charges": [2, 1, 0, -1], "transition_levels": [{"charges": "+2/+1", "above_valence_band_eV": 0.6, "below_conduction_band_eV": 1.9}, {"charges": "+1/0", "above_valence_band_eV": 1.07, "below_conduction_band_eV": 1.43}, {"charges": "0/-1", "above_valence_band_eV": 1.86, "below_conduction_band_eV": 0.64}], "formation_energy_with_fermi_level_at_valence_band_top_eV": {"+2": 0.72, "+1": 1.32, "0": 2.39, "-1": 4.25}, "formation_energy_with_fermi_level_in_mid_gap_eV": 2.39, "growth_for_these_energies": {"favours_the_defect": "most", "chemical_potentials_from_elements_at_0_K_eV": {"Ru": 0.0, "Zn": -0.92}, "in_equilibrium_with": ["the phases into which the crystal would decompose, in its place", "elemental Ru", "solid RuSe₂ from the Materials Project", "solid ZnSe from the Materials Project"]}, "unpaired_electrons": {"+2": 0, "+1": 1, "0": null, "-1": 3}, "capture_of_a_carrier": {"charge_before": -1, "captures": "hole", "zero_phonon_line_eV": 1.86, "relaxation_energy_eV": 0.16, "mean_phonon_energy_meV": null, "huang_rhys_factor": null, "classical_barrier_to_nonradiative_capture_eV": null, "emission_peak_if_radiative_eV": 1.69, "emission_width_at_300_K_eV": 0.22}}, "bader_charges": {"method": "Bader's partition of r²SCAN's density in our DFT code, on VASP's structures and spins, in units of e. They are usually much smaller than formal charges.", "by_the_cell's_charge": {"+2": {"guest": 0.59, "atom_that_it_replaces": 0.84, "nearest_neighbours": [{"element": "Se", "count": 4, "mean_charge": -0.59, "in_the_perfect_crystal": -0.84}]}, "+1": {"guest": 0.57, "atom_that_it_replaces": 0.84, "nearest_neighbours": [{"element": "Se", "count": 4, "mean_charge": -0.67, "in_the_perfect_crystal": -0.84}]}, "0": {"guest": 0.65, "atom_that_it_replaces": 0.84, "nearest_neighbours": [{"element": "Se", "count": 4, "mean_charge": -0.8, "in_the_perfect_crystal": -0.84}]}, "−1": {"guest": 0.37, "atom_that_it_replaces": 0.84, "nearest_neighbours": [{"element": "Se", "count": 4, "mean_charge": -0.81, "in_the_perfect_crystal": -0.84}]}}}, "second_code": {"method": "Our DFT code repeated the stable states in r²SCAN as single points on VASP's structures and spins, with its own PAW files and its own energies of the elements. It then searched each for a lower electronic state, with the spin free and the atoms held. The structures, the band edges, any change in a larger supercell and any hydrogen-like estimate are taken from the first calculation, so those aren't checked.", "levels_above_valence_band": {"(+2/+1)": {"VASP_eV": 0.6, "dft_eV": 0.58, "difference_as_percent_of_the_gap": -0.7}, "(+1/0)": {"VASP_eV": 1.07, "dft_eV": 1.04, "difference_as_percent_of_the_gap": -1.0}, "(0/−1)": {"VASP_eV": 1.86, "dft_eV": 1.86, "difference_as_percent_of_the_gap": -0.1}}, "formation_energy_from_the_elements_in_mid_gap": {"VASP_eV": 3.31, "dft_eV": 3.31, "difference_as_percent": -0.2}, "search_by_charge": {"+2": "It found no state more than 0.05 eV lower.", "+1": "It found no state more than 0.05 eV lower.", "0": "It found no state more than 0.05 eV lower.", "−1": "It found no state more than 0.05 eV lower."}}, "g0w0": {"method": "Our DFT code ran G₀W₀ from r²SCAN, without spin–orbit coupling, on the host's own cell, with a k-mesh of 2×2×2, and on the defect's closed shells, with the supercell's 64 sites and one k-point. A closed shell's quasiparticle gives the level with the atoms held, and our own code corrects that for the cell's size, taking its charge as a point. VASP's energy of the relaxation that follows is added where an electron leaves, and subtracted where one arrives. A level that takes several electrons at once is the mean of its steps. These levels weren't converged in the cell's size or checked against measurements, and a d or f level can depend strongly on the functional from which G₀W₀ starts.", "host's_gap_eV": 2.88, "levels": {"(+2/+1)": {"r²SCAN's_level_as_percent_of_HSE06's_gap": 24, "G₀W₀'s_level_above_its_valence_band_eV": 0.83, "as_percent_of_its_gap": 29, "steps": [{"from_charge": 2, "to_charge": 1, "G₀W₀'s_level_with_the_atoms_held_eV": 1.11, "r²SCAN's_relaxation_energy_eV": 0.28}]}}}}, "HSE06": {"method": {"name": "HSE06 supercell at one k-point, with the atoms relaxed from where r²SCAN left them after a search in PBEsol, and corrected for its size, with r²SCAN's changes of energy in a larger supercell of 128 atoms", "program": "Our DFT code, after the semilocal runs in VASP 6.6.1, with our own scripts for the search, the relaxations and the size correction", "known_error": "As it's run here, against 33 measured levels of 4d and 5d metals on a site (21 in Si or Ge), this method was 0.12 eV off on average, or 10% of the gap (32% at worst), and mostly too high, where guessing mid-gap is 26% off. Any that it didn't find in the gap (6) count as at its edge. That passed our mark. The tests of the method as it's run here weren't blind: the calculation, and our rules for which values count, were refined after results on those cases had been seen, though nothing was fitted to them."}, "values": {"host_band_gap_eV": 2.5, "stable_charges": [2, 1, 0, -1], "transition_levels": [{"charges": "+2/+1", "above_valence_band_eV": 0.4, "below_conduction_band_eV": 2.09}, {"charges": "+1/0", "above_valence_band_eV": 0.81, "below_conduction_band_eV": 1.69}, {"charges": "0/-1", "above_valence_band_eV": 1.88, "below_conduction_band_eV": 0.62}], "capture_of_a_carrier": {"charge_before": -1, "captures": "hole", "zero_phonon_line_eV": 1.88, "relaxation_energy_eV": 0.18, "mean_phonon_energy_meV": 25, "huang_rhys_factor": 7.4, "classical_barrier_to_nonradiative_capture_eV": 3.99, "emission_peak_if_radiative_eV": 1.7, "emission_width_at_300_K_eV": 0.24}}}, "DD-RSH-CAM": {"method": {"name": "DD-RSH-CAM supercell at one k-point, with the atoms relaxed from where r²SCAN left them after a search in PBEsol, and corrected for its size, with r²SCAN's changes of energy in a larger supercell of 128 atoms", "program": "Our DFT code, after the semilocal runs in VASP 6.6.1, with our own scripts for the search, the relaxations and the size correction", "known_error": "As it's run here, against 31 measured levels of 4d and 5d metals on a site (21 in Si or Ge), this method was 0.17 eV off on average, or 13% of the gap (32% at worst), and mostly too high, where guessing mid-gap is 25% off. Any that it didn't find in the gap (6) count as at its edge. That passed our mark. It gave no value for 2 more. The tests of the method as it's run here weren't blind: the calculation, and our rules for which values count, were refined after results on those cases had been seen, though nothing was fitted to them."}, "values": {"host_band_gap_eV": 3.2, "stable_charges": [2, 1, 0, -1], "transition_levels": [{"charges": "+2/+1", "above_valence_band_eV": 0.53, "below_conduction_band_eV": 2.67}, {"charges": "+1/0", "above_valence_band_eV": 0.65, "below_conduction_band_eV": 2.55}, {"charges": "0/-1", "above_valence_band_eV": 2.35, "below_conduction_band_eV": 0.85}], "capture_of_a_carrier": {"charge_before": -1, "captures": "hole", "zero_phonon_line_eV": 2.35, "relaxation_energy_eV": 0.18, "mean_phonon_energy_meV": 27, "huang_rhys_factor": 6.8, "classical_barrier_to_nonradiative_capture_eV": 6.54, "emission_peak_if_radiative_eV": 2.17, "emission_width_at_300_K_eV": 0.24}}}}, "agreement": "The functionals r²SCAN, HSE06 and DD-RSH-CAM agree that this defect can turn positive (a donor level) or negative (an acceptor level), and that it is stable at a charge of +2, +1, 0 and −1. A level counts here however deep it is, and needn't dope the crystal. Of the levels that can be compared, (+1/0) differs most: r²SCAN, HSE06 and DD-RSH-CAM put it 43%, 32% and 20% of the way up their gaps, and differ by 23% of the gap. These results aren't independent: the hybrids start from r²SCAN's structures and spins, or from each other's, and try no other charge, and r²SCAN takes HSE06's band edges.", "formation_energy_from_the_elements_in_mid_gap": {"about": "The guest comes from its element at 0 K, and any atom that it replaces returns to its own, so no compound limits their chemical potentials. The Fermi level is in the middle of HSE06's gap, and each method has its own lowest charge there. The elements have r²SCAN's structures and magnetic orders in each method, but for weak moments and moves worth under 0.05 eV, and any change that r²SCAN found in a larger supercell is added in each. Unless it's noted otherwise, the r²SCAN and rev-vdW-DF2 values are VASP's, shifted by our DFT code's difference from it on single points in r²SCAN. The HSE06 value comes from the same code and supercells as its levels, with no dispersion forces. The rev-vdW-DF2 value comes from single points in VASP on r²SCAN's structures and spins, at each charge within 0.5 eV of the lowest in r²SCAN. HSE06's and rev-vdW-DF2's formation energies haven't been checked against measurements. The charge in mid-gap is 0 in r²SCAN, 0 in HSE06, +1 in rev-vdW-DF2. HSE06's value rests on elemental Ru, and a hybrid is poorly suited to a metal with partly filled d bands.", "r²SCAN": {"program": "VASP, shifted towards our DFT code", "charge": 0, "energy_eV": 3.31}, "HSE06": {"program": "our DFT code", "charge": 0, "energy_eV": 2.83, "by_charge_with_fermi_level_at_valence_band_top_eV": {"+2": 1.62, "+1": 2.02, "0": 2.83, "−1": 4.71}}, "rev-vdW-DF2": {"program": "VASP, shifted towards our DFT code", "charge": 1, "energy_eV": 3.58}, "agreement": {"on_the_sign": "they agree", "spread_eV": 0.75, "spread_as_percent_of_the_mean_size": 23}}, "explaining_quantities": {"about": "These are for the first supercell, and the charges that came out stable, except those whose energy is only an estimate. Each functional relaxes from the last one's structure, and stops once it's predicted to gain under 8 meV more (16 in r²SCAN, after its first step), so distances may be a few hundredths of an Å off its own minimum, or still the last one's. One k-point can split bonds that should be equal, by as much as 6% for a soft centre in a narrow gap, and so a splitting of that size doesn't show a real distortion. A guest's move off its site may be false too. Orbitals are Kohn–Sham ones at the supercell's one k-point, which misses the band edges, and count from that functional's own valence-band top with no correction for the cell's charge, so they aren't transition levels. The nearest atoms needn't all be bonded.", "host_band_edges_on_r²SCAN's_structure_with_the_mean_potentials_aligned": {"r²SCAN": {"valence_band_top_eV": 0.0, "conduction_band_bottom_eV": 1.95}, "HSE06": {"valence_band_top_eV": -0.34, "conduction_band_bottom_eV": 2.16}}, "host_static_permittivity_in_r²SCAN_principal_values": [9.2, 9.2, 9.2], "r²SCAN": {"moments_and_shares": "within VASP's atomic spheres", "nearest_atoms_of_the_replaced_atom_Å": {"Se": [2.47, 2.47, 2.47, 2.47]}, "by_charge": {"+2": {"nearest_atoms_Å": {"Se": [2.39, 2.39, 2.4, 2.4]}, "guest_off_its_site_Å": 0.04, "largest_move_of_a_host_atom_Å": 0.11, "the_cell's_moment_μB": 0, "highest_filled_orbital": {"eV": -0.18, "percent_on_the_guest": 26}, "lowest_empty_orbital": {"eV": 0.85, "percent_on_the_guest": 61}}, "+1": {"nearest_atoms_Å": {"Se": [2.43, 2.43, 2.43, 2.49]}, "guest_off_its_site_Å": 0.05, "largest_move_of_a_host_atom_Å": 0.08, "the_cell's_moment_μB": 1, "moment_on_the_guest_μB": 0.72, "highest_filled_orbital": {"eV": 0.46, "percent_on_the_guest": 56}, "lowest_empty_orbital": {"eV": 1.14, "percent_on_the_guest": 61}}, "0": {"is_settled": false, "nearest_atoms_Å": {"Se": [2.54, 2.54, 2.54, 2.54]}, "guest_off_its_site_Å": 0.02, "largest_move_of_a_host_atom_Å": 0.08, "the_cell's_moment_μB": 4, "moment_on_the_guest_μB": 2.91, "highest_filled_orbital": {"eV": 0.7, "percent_on_the_guest": 82}, "lowest_empty_orbital": {"eV": 1.28, "percent_on_the_guest": 86}}, "-1": {"nearest_atoms_Å": {"Se": [2.54, 2.54, 2.54, 2.54]}, "guest_off_its_site_Å": 0.01, "largest_move_of_a_host_atom_Å": 0.08, "the_cell's_moment_μB": 3, "moment_on_the_guest_μB": 2.28, "highest_filled_orbital": {"eV": 1.51, "percent_on_the_guest": 87}, "lowest_empty_orbital": {"eV": 2.77, "percent_on_the_guest": 28}}}}, "HSE06": {"moments_and_shares": "Hirshfeld's and Voronoi's, in our DFT code", "nearest_atoms_of_the_replaced_atom_Å": {"Se": [2.47, 2.47, 2.47, 2.47]}, "by_charge": {"+2": {"nearest_atoms_Å": {"Se": [2.36, 2.37, 2.37, 2.37]}, "guest_off_its_site_Å": 0.04, "largest_move_of_a_host_atom_Å": 0.14, "the_cell's_moment_μB": 0, "highest_filled_orbital": {"eV": -0.26, "percent_on_the_guest": 5}, "lowest_empty_orbital": {"eV": 1.46, "percent_on_the_guest": 46}}, "+1": {"nearest_atoms_Å": {"Se": [2.4, 2.4, 2.4, 2.47]}, "guest_off_its_site_Å": 0.06, "largest_move_of_a_host_atom_Å": 0.11, "the_cell's_moment_μB": 1, "moment_on_the_guest_μB": 0.73, "highest_filled_orbital": {"eV": 0.27, "percent_on_the_guest": 36}, "lowest_empty_orbital": {"eV": 1.76, "percent_on_the_guest": 49}}, "0": {"nearest_atoms_Å": {"Se": [2.54, 2.54, 2.54, 2.54]}, "guest_off_its_site_Å": 0.02, "largest_move_of_a_host_atom_Å": 0.08, "the_cell's_moment_μB": 4, "moment_on_the_guest_μB": 3.03, "highest_filled_orbital": {"eV": 0.31, "percent_on_the_guest": 24}, "lowest_empty_orbital": {"eV": 2.2, "percent_on_the_guest": 75}}, "-1": {"nearest_atoms_Å": {"Se": [2.52, 2.52, 2.52, 2.52]}, "guest_off_its_site_Å": 0.01, "largest_move_of_a_host_atom_Å": 0.06, "the_cell's_moment_μB": 3, "moment_on_the_guest_μB": 2.34, "highest_filled_orbital": {"eV": 1.25, "percent_on_the_guest": 74}, "lowest_empty_orbital": {"eV": 3.4, "percent_on_the_guest": 6}}}}, "DD-RSH-CAM": {"moments_and_shares": "Hirshfeld's and Voronoi's, in our DFT code", "nearest_atoms_of_the_replaced_atom_Å": {"Se": [2.47, 2.47, 2.47, 2.47]}, "by_charge": {"+2": {"nearest_atoms_Å": {"Se": [2.35, 2.35, 2.35, 2.35]}, "guest_off_its_site_Å": 0.04, "largest_move_of_a_host_atom_Å": 0.16, "the_cell's_moment_μB": 0, "highest_filled_orbital": {"eV": -0.27, "percent_on_the_guest": 3}, "lowest_empty_orbital": {"eV": 2.04, "percent_on_the_guest": 46}}, "+1": {"nearest_atoms_Å": {"Se": [2.39, 2.4, 2.4, 2.47]}, "guest_off_its_site_Å": 0.07, "largest_move_of_a_host_atom_Å": 0.12, "the_cell's_moment_μB": 1, "moment_on_the_guest_μB": 0.82, "highest_filled_orbital": {"eV": 0.09, "percent_on_the_guest": 28}, "lowest_empty_orbital": {"eV": 2.29, "percent_on_the_guest": 48}}, "0": {"nearest_atoms_Å": {"Se": [2.56, 2.56, 2.56, 2.56]}, "guest_off_its_site_Å": 0.01, "largest_move_of_a_host_atom_Å": 0.09, "the_cell's_moment_μB": 4, "moment_on_the_guest_μB": 3.19, "highest_filled_orbital": {"eV": 0.17, "percent_on_the_guest": 15}, "lowest_empty_orbital": {"eV": 3.1, "percent_on_the_guest": 74}}, "-1": {"nearest_atoms_Å": {"Se": [2.54, 2.54, 2.55, 2.54]}, "guest_off_its_site_Å": 0.01, "largest_move_of_a_host_atom_Å": 0.08, "the_cell's_moment_μB": 3, "moment_on_the_guest_μB": 2.47, "highest_filled_orbital": {"eV": 1.21, "percent_on_the_guest": 74}, "lowest_empty_orbital": {"eV": 4.12, "percent_on_the_guest": 3}}}}}, "structure": {"host": {"relaxed_in": "r²SCAN", "relaxed_by": "our DFT code", "cell": {"a": 11.404}, "sites": [["Mg", "4a", 0, 0, 0], ["Zn", "4b", 0.5, 0.5, 0.5], ["Zn", "24g", 0.0001, 0.25, 0.25], ["Se", "16e", 0.128, 0.128, 0.128], ["Se", "16e", 0.6251, 0.6251, 0.6251]], "starting_structure": "an ordered model of a disordered alloy, made by putting other elements into a structure from the Materials Project or the Crystallography Open Database and relaxing it with the learned potential PET-OMat"}, "defect_in_r²SCAN": {"supercell_vectors_Å": [[0.0, 11.404, 0.0], [-11.404, 0.0, 0.0], [0.0, 0.0, 11.404]], "the_16_nearest_atoms_from_the_guest_by_charge_Å": {"+2": [["Se", -1.38, -1.38, 1.38], ["Se", -1.42, 1.36, -1.36], ["Se", 1.37, 1.36, 1.42], ["Se", 1.36, -1.42, -1.36], ["Zn", 0.03, 2.86, -2.87], ["Zn", 2.87, 2.87, -0.03], ["Zn", 2.87, 0.03, -2.87], ["Zn", -2.92, 2.87, 0.09], ["Zn", -0.09, 2.87, 2.92], ["Zn", -2.92, -0.1, -2.87], ["Zn", -0.09, -2.92, -2.87], ["Zn", 2.87, -2.92, 0.09], ["Zn", 2.88, -0.09, 2.92], ["Zn", -2.91, 0.04, 2.91], ["Zn", -2.91, -2.91, -0.05], ["Zn", 0.05, -2.91, 2.91]], "+1": [["Se", 1.44, -1.32, -1.44], ["Se", -1.32, 1.44, -1.44], ["Se", 1.45, 1.45, 1.32], ["Se", -1.44, -1.44, 1.44], ["Zn", 2.89, -0.01, 2.82], ["Zn", -0.01, 2.89, 2.82], ["Zn", -0.01, -2.82, -2.89], ["Zn", -2.82, -0.01, -2.89], ["Zn", 2.89, -2.83, 0.01], ["Zn", -2.83, 2.89, 0.01], ["Zn", 0.03, -2.87, 2.87], ["Zn", -2.87, 0.03, 2.87], ["Zn", -2.87, -2.87, -0.04], ["Zn", 0.08, 2.91, -2.91], ["Zn", 2.91, 0.08, -2.91], ["Zn", 2.91, 2.91, -0.08]], "0, not settled": [["Se", 1.47, -1.47, -1.47], ["Se", -1.47, 1.47, -1.47], ["Se", 1.46, 1.46, 1.49], ["Se", -1.46, -1.46, 1.48], ["Zn", 2.86, 2.86, 0.01], ["Zn", -0.01, 2.87, -2.86], ["Zn", 2.87, -0.02, -2.86], ["Zn", -2.88, 0.0, -2.86], ["Zn", 0.0, -2.88, -2.86], ["Zn", 2.86, -0.01, 2.88], ["Zn", -0.01, 2.86, 2.88], ["Zn", -2.88, 2.87, 0.02], ["Zn", 2.87, -2.88, 0.02], ["Zn", -2.88, -2.88, 0.01], ["Zn", -0.01, -2.88, 2.88], ["Zn", -2.88, -0.01, 2.88]], "-1": [["Se", -1.47, -1.47, 1.47], ["Se", 1.47, 1.47, 1.46], ["Se", 1.47, -1.46, -1.47], ["Se", -1.46, 1.47, -1.47], ["Zn", -2.84, 0.04, -2.85], ["Zn", 0.03, -2.84, -2.85], ["Zn", 2.86, 0.03, 2.84], ["Zn", 0.03, 2.86, 2.84], ["Zn", -2.85, -2.85, 0.03], ["Zn", -0.03, -2.85, 2.85], ["Zn", -2.85, -0.03, 2.85], ["Zn", 2.85, 2.85, 0.03], ["Zn", 2.86, -2.84, -0.03], ["Zn", -2.85, 2.86, -0.03], ["Zn", -0.03, 2.85, -2.85], ["Zn", 2.85, -0.03, -2.85]]}}}, "notes": {"on all the methods": ["Charges from +2 to −2 were calculated, in a supercell of 64 atoms whose images lie 11.4 Å apart. There, at one mean-value k-point, away from Γ, VASP relaxed 85 defect structures with PBEsol, and then, with r²SCAN, the best at each charge that the defect held. A relaxation stops, often at its first step in the second functional, once it is predicted to gain under 4 meV more in the first or 8 meV in the second (16 after its first step), and that gain is counted. One that runs out of steps may have up to 50 meV left. The size correction (after Kumagai and Oba) uses a static permittivity of 9.2. Of the structures in PBEsol, 16 began from random distortions on the reported site, at charges of +2, +1, 0 and −1. Where PBEsol left other forms near the best there, the lowest few were relaxed in r²SCAN too. That stage found no clearly lower state that is counted. Each of two sites of Zn had its own search through the charges. The numbers here are for the site Zn1, on which the defect costs least in r²SCAN, to within 0.1 eV, in mid-gap.", "The levels on the other site are only for information, and are from r²SCAN's energies in the first supercell, counted from HSE06's valence-band top. On Zn2 it costs as much in mid-gap, and has (+2/+1) at 0.54 eV; (+1/0) at 1.09 eV; (0/−1) at 1.92 eV.", "An electron that might trap itself beside it wasn't sought.", "Only the nearest neighbours are listed, so longer bonds may be left out.", "An element's sites are numbered in the order in which the structure lists them.", "Every value leaves out spin–orbit coupling, which in r²SCAN narrows the host's gap by 0.12 eV (6%).", "The host was relaxed with its symmetry kept. On a coarser k-mesh that both codes took, VASP's gap with the supercell's PAW files differs from our DFT code's in HSE06 by −0.019 eV (−0.7%), and in DD-RSH-CAM by −0.023 eV (−0.7%).", "DD-RSH-CAM's share of exact exchange comes from the electronic permittivity in r²SCAN, and wasn't made self-consistent. Fitted to the screening in the random-phase approximation on r²SCAN's bands, its inverse range is 1.22 Å⁻¹.", "The search can still miss a lower structure. In 91 settled defects of a random sample, twelve further random starting structures at each charge that they held lowered the least energy at some Fermi level by over 0.1 eV in 11, in r²SCAN's first supercell. The median of those falls was 0.4 eV (17% of the gap), and the largest 1.9 eV. Counting unstable charges too, 27 of 424 states fell by over 0.1 eV. This record's values include no such further random structures.", "To scale any error here, 0.1 eV is 4% of this crystal's gap in HSE06. The tests and other runs of ours that the methods' notes cite mostly used earlier builds of the programs."], "on r²SCAN": ["Aligned by the mean electrostatic potential, HSE06's valence-band top lies 0.34 eV below r²SCAN's, and its conduction-band bottom 0.20 eV above r²SCAN's, whose gap is 1.95 eV with the supercell's settings. Unless it is said below, a deep level stays put while those edges move, so its depth changes by that edge's shift.", "With r²SCAN, VASP also relaxed the states that are stable or nearly so in a larger supercell, of 128 atoms whose images lie 16.1 Å apart, and corrected them likewise. That changed their energies by +0.10 eV at +2, +0.10 eV at +1, +0.01 eV at 0 and +0.04 eV at −1. The results include those changes, while the structures and the relaxation that follows a capture are the first cell's. Any other charge takes the change of the nearest one that was repeated. Counting from the valence-band top, the first cell alone gave (+2/+1) at 0.60 eV; (+1/0) at 1.15 eV; (0/−1) at 1.83 eV.", "At a charge of 0, with four unpaired electrons and 84% of the atoms' spin on one Ru, it has 4 Se at 2.54 Å, where Zn had 4 Se at 2.47 Å. At a charge of −1, with three unpaired electrons and 89% of the atoms' spin on one Ru, it has 4 Se at 2.54 Å, where Zn had 4 Se at 2.47 Å. At a charge of +1, with one unpaired electron and 82% of the atoms' spin on one Ru, it has 4 Se at 2.43 to 2.49 Å, where Zn had 4 Se at 2.47 Å. At a charge of +2, it has 4 Se at 2.39 Å, where Zn had 4 Se at 2.47 Å.", "These energies put the crystal 8 meV per atom above its competing phases of other formulas, which is within the functional's error, so it is taken as level with them, which narrows the chemical potentials' range or fixes them.", "At a charge of −1 the defect can capture a hole from the valence-band top, which frees 1.86 eV. The atoms then move, by 1.3 amu^½ Å in mass-weighted distance, and give 0.16 eV to phonons, so the emission peaks at 1.69 eV. Of that relaxation, 0.09 eV is the correction for the cell's size, mostly for the ions' polarisation beyond it. The motion and its forces are only those within the cell. They relax too little within the cell for the phonons' energy to be told from noise, but by a classical estimate the band is 0.22 eV wide at half its height at 300 K. As it came, that energy is 24 meV, for a Huang–Rhys factor of 6.7, which is only for information. The two states' parabolas cross 4.4 eV up, which is the classical barrier to capture without light. Any error in HSE06's gap passes into these energies. This isn't the light of a transition within Ru's own d or f shells, which wasn't calculated. With so little relaxation the barrier can't be told from noise either. In our tests of an earlier version of this method in GaN, emission peaks were 0.15 to 0.9 eV too low, or 4 to 26% of its gap.", "Where Ru has a partly filled d or f shell, its levels are less sure, since r²SCAN misplaces such a shell. The spin isn't settled, since in the first supercell, with two unpaired electrons the charge of 0 lies only about 0.06 eV higher than with four.", "With the Fermi level at the valence-band top, the formation energy is 7.86 eV at a charge of −2. By these runs that charge is never stable, and in a larger cell the defect may not keep it.", "HSE06 often makes so wide a gap too narrow, by a few tenths of an eV or, in the widest, by over 2 eV, so levels may lie further from one edge or both than is given, and one just inside the true gap may be missed. The edges' error also passes into the formation energies of charged states, and of those with a shallow or localised carrier.", "The chemical potentials rest on energies at 0 K in r²SCAN, by our DFT code, of the elements, the host and any competing phases, each relaxed within its symmetry and searched for lower magnetic states in small cells. Those phases were picked from lists of known and predicted crystals by earlier calculations and learned potentials' estimates, so one may have been missed. Unmeasured cells that seem to be only the host with a little of the guest weren't counted."], "on HSE06": ["Our DFT code then relaxed the perfect cell and six of the defect's structures in HSE06, on the same lattice. The perfect cell's atoms hardly moved. The valence-band top and the gap of 2.50 eV are HSE06's by our DFT code for the crystal's own cell, whose atoms were relaxed likewise, but on a k-mesh and with its symmetry kept. That hardly changed the gap.", "At each structure's end our DFT code searched for a lower electronic state, with the net spin free. The atoms were held in that search, so it can miss a state that is lower only once they have moved. For the states that count it found none more than 0.03 eV lower.", "With r²SCAN, VASP also relaxed the states that are stable or nearly so in a larger supercell, of 128 atoms whose images lie 16.1 Å apart, and corrected them likewise. That changed their energies by +0.10 eV at +2, +0.10 eV at +1, +0.01 eV at 0 and +0.04 eV at −1. HSE06 wasn't run in that cell, and its energies at those charges are given the same changes. Any other charge takes the change of the nearest one that was repeated.", "As the Fermi level rises through the gap, the defect's charge goes from +2 to +1, then 0, then −1. (+2/+1) lies 0.40 eV above the valence-band top and 2.09 eV below the conduction-band bottom. (+1/0) lies 0.81 eV above the valence-band top and 1.69 eV below the conduction-band bottom. (0/−1) lies 1.88 eV above the valence-band top and 0.62 eV below the conduction-band bottom.", "Counting from the valence-band top, the study from r²SCAN's energies, in the same gap, has (+2/+1) at 0.60 eV; (+1/0) at 1.07 eV; (0/−1) at 1.86 eV.", "At a charge of 0, with four unpaired electrons and 76% of the atoms' spin on one Ru, it has 4 Se at 2.54 Å, where Zn had 4 Se at 2.47 Å. At a charge of +1, with one unpaired electron and 71% of the atoms' spin on one Ru, it has 4 Se at 2.40 to 2.47 Å, where Zn had 4 Se at 2.47 Å. At a charge of −1, with three unpaired electrons and 78% of the atoms' spin on one Ru, it has 4 Se at 2.52 Å, where Zn had 4 Se at 2.47 Å. At a charge of +2, it has 4 Se at 2.37 Å, where Zn had 4 Se at 2.47 Å.", "The defect's own relaxation in HSE06 gained 0.04 eV at +2, 0.03 eV at +1, 0.01 eV at 0, 0.01 eV at −1 and 0.02 eV at −2.", "At a charge of −1 the defect can capture a hole from the valence-band top, which frees 1.88 eV. The atoms then move, by 1.3 amu^½ Å in mass-weighted distance, and give 0.18 eV to phonons, so the emission peaks at 1.70 eV. Of that relaxation, 0.09 eV is the correction for the cell's size, mostly for the ions' polarisation beyond it. The motion and its forces are only those within the cell. By the forces that set off that motion, the phonons' mean energy is 25 meV, and so the Huang–Rhys factor is 7.4. That makes the band 0.16 eV wide at half its height in the cold, and 0.24 eV at 300 K. The two states' parabolas cross 4.0 eV up, which is the classical barrier to capture without light. Any error in HSE06's gap passes into these energies. Stiff modes rule the phonons' mean energy, so the Huang–Rhys factor is a lower bound. This isn't the light of a transition within Ru's own d or f shells, which wasn't calculated. This hybrid's light, as it's calculated here, wasn't checked against measurement.", "Where Ru has a partly filled d or f shell, its levels are less sure, since its starting structures and spins come from semilocal functionals, and a hybrid too can misplace such a shell.", "HSE06 often makes so wide a gap too narrow, by a few tenths of an eV or, in the widest, by over 2 eV, so levels may lie further from one edge or both than is given, and one just inside the true gap may be missed."], "on DD-RSH-CAM": ["Our DFT code then relaxed the perfect cell and six of the defect's structures in DD-RSH-CAM, on the same lattice. The perfect cell's atoms moved by up to 0.01 Å, which gained 0.02 eV, and the defect's structures were given the same moves beforehand. The valence-band top and the gap of 3.20 eV are DD-RSH-CAM's by our DFT code for the crystal's own cell, whose atoms were relaxed likewise, but on a k-mesh and with its symmetry kept. That hardly changed the gap. DD-RSH-CAM's share of exact exchange falls from 100% at short range to 16% at long range, which is the inverse of the crystal's electronic permittivity, and is half way between at 0.4 Å.", "At each structure's end our DFT code searched for a lower electronic state, with the net spin free. The atoms were held in that search, so it can miss a state that is lower only once they have moved. For the states that count it found none more than 0.03 eV lower.", "With r²SCAN, VASP also relaxed the states that are stable or nearly so in a larger supercell, of 128 atoms whose images lie 16.1 Å apart, and corrected them likewise. That changed their energies by +0.10 eV at +2, +0.10 eV at +1, +0.01 eV at 0 and +0.04 eV at −1. DD-RSH-CAM wasn't run in that cell, and its energies at those charges are given the same changes. Any other charge takes the change of the nearest one that was repeated.", "As the Fermi level rises through the gap, the defect's charge goes from +2 to +1, then 0, then −1. (+2/+1) lies 0.53 eV above the valence-band top and 2.67 eV below the conduction-band bottom. (+1/0) lies 0.65 eV above the valence-band top and 2.55 eV below the conduction-band bottom. (0/−1) lies 2.35 eV above the valence-band top and 0.85 eV below the conduction-band bottom.", "Counting from the valence-band top, the study from r²SCAN's energies, in HSE06's gap of 2.5 eV, has (+2/+1) at 0.60 eV; (+1/0) at 1.07 eV; (0/−1) at 1.86 eV. That puts (+2/+1) 1.90 eV, (+1/0) 1.43 eV and (0/−1) 0.64 eV below HSE06's conduction-band bottom.", "At a charge of 0, with four unpaired electrons and 80% of the atoms' spin on one Ru, it has 4 Se at 2.56 Å, where Zn had 4 Se at 2.47 Å. At a charge of +1, with one unpaired electron and 79% of the atoms' spin on one Ru, it has 4 Se at 2.39 to 2.47 Å, where Zn had 4 Se at 2.47 Å. At a charge of −1, with three unpaired electrons and 82% of the atoms' spin on one Ru, it has 4 Se at 2.54 Å, where Zn had 4 Se at 2.47 Å. At a charge of +2, it has 4 Se at 2.35 Å, where Zn had 4 Se at 2.47 Å.", "In DD-RSH-CAM some of the charge is in a band at a charge of −2, so that state is left out.", "The defect's own relaxation in DD-RSH-CAM gained 0.06 eV at +2, 0.03 eV at +1, 0.01 eV at 0 and 0.01 eV at −1.", "At a charge of −1 the defect can capture a hole from the valence-band top, which frees 2.35 eV. The atoms then move, by 1.3 amu^½ Å in mass-weighted distance, and give 0.18 eV to phonons, so the emission peaks at 2.17 eV. Of that relaxation, 0.09 eV is the correction for the cell's size, mostly for the ions' polarisation beyond it. The motion and its forces are only those within the cell. By the forces that set off that motion, the phonons' mean energy is 27 meV, and so the Huang–Rhys factor is 6.8. That makes the band 0.16 eV wide at half its height in the cold, and 0.24 eV at 300 K. The two states' parabolas cross 6.5 eV up, which is the classical barrier to capture without light. Any error in DD-RSH-CAM's gap passes into these energies. Stiff modes rule the phonons' mean energy, so the Huang–Rhys factor is a lower bound. This isn't the light of a transition within Ru's own d or f shells, which wasn't calculated. This hybrid's light, as it's calculated here, wasn't checked against measurement.", "Where Ru has a partly filled d or f shell, its levels are less sure, since its starting structures and spins come from semilocal functionals, and a hybrid too can misplace such a shell.", "The charge +1 is stable by only 0.06 eV, which is within this method's error, so it may not be stable at all."]}, "run_times": ["HSE06 single point, with a search for lower states, in our DFT code, 2 runs (64 atoms): 500 to 1,515 s each on 8 vCPUs (Intel Xeon).", "HSE06 relaxation, with a search for lower states, in our DFT code, 7 runs (64 atoms): 137 to 2,580 s each on 8 vCPUs (AMD EPYC, Intel Xeon).", "HSE06 band edges of the host in our DFT code, 2 runs (16 atoms): 35 to 50 s each on 16 vCPUs (AMD EPYC, Intel Xeon).", "HSE06 relaxation of the host's own cell in our DFT code (16 atoms): 105 s on 8 vCPUs (Intel Xeon).", "DD-RSH-CAM single point, with a search for lower states, in our DFT code, 2 runs (64 atoms): 1,095 to 2,775 s each on 8 vCPUs (Intel Xeon).", "DD-RSH-CAM relaxation, with a search for lower states, in our DFT code, 7 runs (64 atoms): 589 to 16,358 s each on 8 vCPUs (AMD EPYC, Intel Xeon).", "DD-RSH-CAM band edges of the host in our DFT code, 2 runs (16 atoms): 53 to 81 s each on 16 vCPUs (AMD EPYC, Intel Xeon).", "DD-RSH-CAM relaxation of the host's own cell in our DFT code (16 atoms): 224 s on 8 vCPUs (Intel Xeon).", "HSE06 single point of a reference in our DFT code, 2 runs (2 atoms): 20 to 35 s each on 8 vCPUs (AMD EPYC).", "r²SCAN single point, with a search for lower states, in our DFT code, 5 runs (64 atoms): 57 to 385 s each on 8 vCPUs (AMD EPYC, Intel Xeon).", "r²SCAN single point of a reference in our DFT code, 2 runs (2 atoms): 4 to 6 s each on 8 vCPUs (AMD EPYC).", "G₀W₀ of the host in our DFT code (16 atoms): 23 s on 16 vCPUs (AMD EPYC).", "G₀W₀ of a doped supercell in our DFT code (64 atoms): 86 s on 16 vCPUs (Intel Xeon)."]}